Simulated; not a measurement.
{"formula": "Cu12GaAl3", "space_group": "P4/mmm", "property": "relaxed structure and formation energy", "method": {"name": "r²SCAN", "program": "dft", "known_error": "On alloys and other crystals with few anions or none in our tests, it missed measured formation enthalpies by 0.05 eV per atom and volumes by 1.5% on average. Its competing phases and elements may have used any of our builds. Put on one zero, their energies agreed within 0.13 meV per atom in nine of ten, but about one magnetic run in fifty ended in another state."}, "notes": ["A learned potential took the relaxation's first steps, and DFT finished it. No distortion of lower symmetry was looked for, except any that an order of spins or orbitals brings, so the crystal may be unstable against one.", "The hull is built from a list of measured and predicted phases of these elements, in the same method. Most of those were relaxed by a learned potential and then loosely by DFT, which in a few left the potential's cell as it was.", "In our tests the cohesive energies of 22 transition metals missed by 0.4 eV per atom on average, and a compound carries its elements' errors in proportion.", "The states at the Fermi level are averaged over about 0.1 eV.", "A label such as Cu1 counts that element's sites, in the structure's order.", "The formation energy is relative to fcc Cu, α-Ga and fcc Al.", "Our list of phases has no other structure of this formula, so none was compared."], "structure": {"cell": {"a": 3.651, "c": 14.516}, "sites": [["Cu", "1a", 0, 0, 0], ["Cu", "1b", 0, 0, 0.5], ["Cu", "2g", 0, 0, 0.2498], ["Cu", "4i", 0, 0.5, 0.1254], ["Cu", "4i", 0, 0.5, 0.3751], ["Ga", "1c", 0.5, 0.5, 0], ["Al", "1d", 0.5, 0.5, 0.5], ["Al", "2h", 0.5, 0.5, 0.2503]], "relaxed_in": "r²SCAN", "before_relaxation": {"source": "a calculated one from the Alexandria database", "space_group": "P4/mmm", "cell": {"a": 3.675, "c": 14.837}, "sites": [["Cu", "1a", 0, 0, 0], ["Cu", "1b", 0, 0, 0.5], ["Cu", "2g", 0, 0, 0.2501], ["Cu", "4i", 0, 0.5, 0.126], ["Cu", "4i", 0, 0.5, 0.3752], ["Ga", "1c", 0.5, 0.5, 0], ["Al", "1d", 0.5, 0.5, 0.5], ["Al", "2h", 0.5, 0.5, 0.2506]]}}, "values": {"formation_energy_eV_per_atom": -0.165, "energy_above_hull_meV_per_atom": 11, "cohesive_energy_eV_per_atom": 3.94, "band_gap_eV": 0.0, "states_at_fermi_level_per_eV_per_atom": 0.29, "unenhanced_sommerfeld_coefficient_mJ_per_K2_per_mol_of_atoms": 0.67, "density_g_per_cm3": 7.84, "volume_Å3_per_atom": 12.09, "magnetic_order": "none", "dimensions_of_bonding": 3, "is_polar": false, "nearest_neighbours_Å": {"Cu–Al": 2.57, "Cu–Cu": 2.57, "Cu–Ga": 2.58}, "neighbours": {"Cu1": "8 Cu at 2.58 Å and 4 Ga at 2.58 Å [cuboctahedron]", "Cu2, Cu3 and Cu5": "8 Cu at 2.57 to 2.58 Å and 4 Al at 2.57 to 2.58 Å [cuboctahedron]", "Cu4": "8 Cu (2 at 2.57 and 6 at 2.58 Å), 2 Al at 2.57 Å and 2 Ga at 2.58 Å [cuboctahedron]", "Ga": "12 Cu at 2.58 Å [cuboctahedron]", "Al1 and Al2": "12 Cu at 2.57 to 2.58 Å [cuboctahedron]"}, "shortest_distances_of_other_pairs_Å": {"Al–Al": 3.62, "Ga–Al": 3.63, "Ga–Ga": 3.65}, "lowest_mixture_of_other_formulas": [{"formula": "Cu3Al", "space_group": "Pmmn", "share_of_atoms": 0.75, "formation_energy_eV_per_atom": -0.199, "structure_is_from": "the Materials Project"}, {"formula": "Cu3Ga", "space_group": "P6_3/mmc", "share_of_atoms": 0.25, "formation_energy_eV_per_atom": -0.105, "structure_is_from": "the Materials Project"}], "energy_above_that_mixture_meV_per_atom": 11}, "notes_on_the_results": {"notes": ["The relaxed crystal is itself among the listed phases, one from Alexandria.", "No lower state came from starting with parallel spins."]}, "run_times": {"relaxation_and_ground_state": ["The learned potential PET-MAD, first guess at the structure, which DFT may not use (16 atoms): 13 s on 4 vCPUs (Intel Xeon).", "r²SCAN single point, 4 runs (16 atoms): from 8 s (196 k-points, light settings) to 21 s (196 k-points, spin-polarised, light settings) on 4 vCPUs (AMD EPYC), summing to 59 s.", "r²SCAN single point (16 atoms, 1,176 k-points): 19 s on 16 vCPUs (Intel Xeon).", "r²SCAN relaxation, 2 runs (16 atoms, 5 steps): 13 s (196 k-points) and 25 s (1,176 k-points) on 16 vCPUs.", "r²SCAN single point with band energies (16 atoms, 256 k-points, bands at 130 k-points): 16 s on 16 vCPUs (Intel Xeon).", "Together these used 24 vCPU-minutes."]}}